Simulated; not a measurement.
{"step": "cyclo[CCCHCHCH]* → CHCHCHCC*", "face": "θ-CuAl₂(001)", "about": "Part of a network of reactions for the thermal atomic layer deposition of CuAl2 on itself. The slab was cut from the crystal at rev-vdW-DF2's lattice (a = 6.044, c = 4.870 Å), and is 7.1 Å thick, with its lowest 55% of atoms held and Al outermost. In rev-vdW-DF2 it had the lowest surface energy of 29 endings of 9 low-index faces that aren't polar, each in its smallest cell, at chemical potentials midway between those of the film's equilibria with its two neighbouring solids. In rev-vdW-DF2's tests of this slab with Cl, CO and an adatom, a finer k-mesh than the energies' moved an energy of adsorption by up to 0.07 eV (5.8%), a wider cell (where the site was the same) by 0.02 eV (1.8%), and more held layers by 0.10 eV (8.0%), where the percentages are of those energies' mean size. The film is taken to be this form of the crystal, though it may grow in another, or be amorphous.", "method": "Plane-wave PAW DFT in our DFT code. rev-vdW-DF2 made the structures and vibrations, from starts that learned potentials proposed, and r²SCAN+rVV10, optB88-vdW and RPBE are single points on those structures. optB88-vdW is close kin to rev-vdW-DF2, so their agreement shows little, and RPBE has no dispersion, so it binds large fragments too weakly. A star marks what is adsorbed. Each fragment is alone in its cell on a clean face, where a film that grows is crowded and rough. Energies are electronic, with no zero-point energy unless they say so. The slab is Al64Cu24, with its lowest 48 atoms held, in a cell of 1.46 nm² by 25 Å, with a dipole correction. Its k-mesh is 3×3 for structures and 3×3 for energies, which are extrapolated from a Gaussian smearing of 0.2 eV. Each energy had a search for lower electronic states. rev-vdW-DF2's also tested for a magnet, and the other methods have spin only where it found one. Wavenumbers are with the slab held still, so by the reduced mass the stretch of a bond to one of its atoms is too low, by up to about half where that atom is much the lighter. Reactants and products are each at their lowest found, and apart, from runs that aren't among those timed here. Atoms count as bonded within 1.22 times the sum of their covalent radii plus 0.1 Å, and hollows of different stacking aren't told apart.", "search": "The learned potential PET-MAD began 18 scans and 40 guesses with the bonds half made, and refined the lowest, which it also tried at 24 other places. Another learned potential climbed from 32 copies of the lowest tops. DFT tried 1 of the lowest paths, and a lower one may exist. Moves between sites and conformers are taken to be faster than the step. One calculator jumped between all these structures, which is the likely cause of any warning on its trajectory's energy.", "known_errors": ["Against 15 barriers of small molecules on Ru, Rh, Ir and NiAl, derived from measurements (three are those of functionals that match molecular beams, one of them RPBE), the mean absolute error was 0.41 eV (46% of the mean size) in rev-vdW-DF2, 0.50 (55%) in r²SCAN+rVV10, 0.35 (39%) in optB88-vdW and 0.16 (18%) in RPBE. On average rev-vdW-DF2 put the 7 from the gas 0.56 eV (77%) too low, the 5 splittings on the surface 0.29 eV (31%) too low and the 3 recombinations 0.28 eV (22%) too high. In rev-vdW-DF2, 29 differences between them of over 0.2 eV (0.87 on average) were 58% off, and 86% had the right sign. So rev-vdW-DF2 missed our pass mark (0.2 eV and 25%, with differences under 50% off and 85% right in sign). RPBE met it. Trends between faces are barely tested. No measured case had a halogen, a precursor or a large ligand, or was on Mo or a silicide.", "A random 162 steps were searched again on PET-MAD alone, about three times as hard and from another seed. In rev-vdW-DF2 its top was over 0.1 eV lower (about 14% of a typical barrier) in 24, and that much higher in 11. Only 10 of the lower ones were converged saddles that lead to the products, and those were at most 0.5 eV lower.", "As a test of the program alone, VASP made r²SCAN+rVV10 single points on the same structures for 1099 steps of smaller fragments without spin. Its barriers differed from our DFT code's by a mean 0.004 eV (0.6% of their mean size), and by at most 0.03."], "outcome": "The top is a saddle that was converged on DFT's forces, with a negative curvature along its mode. DFT relaxations from its two sides gave the structures before and after it. Those could stop at 0.05 eV/Å, so either may be a shelf and no true minimum.", "top_above_the_reactants_eV": {"rev-vdW-DF2": 1.67, "r²SCAN+rVV10": 1.75, "optB88-vdW": 1.6, "RPBE": 1.7, "range": "0.15 eV, 9% of their mean size (0.15 eV without RPBE)"}, "reaction_energy_eV": {"rev-vdW-DF2": 0.75, "r²SCAN+rVV10": 0.65, "optB88-vdW": 0.74, "RPBE": 0.97, "range": "0.32 eV, 41% of their mean size (0.10 eV without RPBE)", "signs": "agree"}, "rates": {"about": "By transition-state theory, at kT/h over the highest in free energy of the top and the two sides, with no tunnelling, diffusion or count of equivalent paths. Where two fragments meet, a constant is per site, and is to be multiplied by both coverages. The adsorbate's atoms vibrate harmonically on a rigid slab, with imaginary modes and those under 50 cm⁻¹ raised to that, which understates the entropy of what is loosely bound.", "°C": [200, 300, 400], "forward": {"rev-vdW-DF2_zero_point_change_to_the_top_eV": -0.1, "rev-vdW-DF2_prefactor_over_the_top_at_300_°C_per_s": "8.9e+12", "log10_rate_constant_per_s": {"rev-vdW-DF2": [-3.9, -0.9, 1.2], "r²SCAN+rVV10": [-4.7, -1.5, 0.7], "optB88-vdW": [-3.1, -0.3, 1.8], "RPBE": [-4.2, -1.1, 1.1], "range": [1.6, 1.2, 1.1], "range_without_RPBE": [1.6, 1.2, 1.1]}}, "backward": {"rev-vdW-DF2_zero_point_change_to_the_top_eV": -0.04, "rev-vdW-DF2_prefactor_over_the_top_at_300_°C_per_s": "1.8e+13", "log10_rate_constant_per_s": {"rev-vdW-DF2": [3.7, 5.4, 6.7], "r²SCAN+rVV10": [2.0, 4.0, 5.4], "optB88-vdW": [4.4, 6.0, 7.2], "RPBE": [5.8, 7.2, 8.1], "range": [3.8, 3.2, 2.7], "range_without_RPBE": [2.4, 2.0, 1.8]}}}, "in_rev-vdW-DF2": {"apart": {"cyclo[CCCHCHCH]*": "C to 2 Al; C to 1 Al (×3)", "CHCHCHCC*": "C to 2 Al and 1 Cu; C to 1 Al and 1 Cu; C to 1 Al; C to 2 Al"}, "along_the_path": {"before": {"eV_against_the_top_on_the_structures_mesh": -1.68, "parting_C2–C3_Å": 1.47, "bonded": "C to 1 Al (×3); C to 2 Al"}, "top": {"eV_against_the_top_on_the_structures_mesh": 0.0, "parting_C2–C3_Å": 2.36, "bonded": "C to 1 Al (×3); C to 2 Al"}, "after": {"eV_against_the_top_on_the_structures_mesh": -0.35, "parting_C2–C3_Å": 3.0, "bonded": "C to 1 Al (×3); C to 3 Al"}}, "at_the_top": {"bonds_to_the_slab_Å": {"C1–Al(s)": [1.98], "C2–Al(s)": [2.01, 2.14], "C3–Al(s)": [2.03], "C7–Al(s)": [2.19]}, "own_bonds_Å": {"C1–C2": 1.34, "C3–H4": 1.09, "C3–C5": 1.36, "C5–H6": 1.1, "C1–C7": 1.45, "C5–C7": 1.46, "C7–H8": 1.1}, "bader_charge_e": -2.65, "bader_charges_e": {"C1": -0.64, "C2": -1.05, "C3": -0.6, "H4": 0.03, "C5": -0.04, "H6": 0.04, "C7": -0.43, "H8": 0.04}, "work_function_eV": {"clean": 4.06, "with_it": 4.04}, "largest_move_of_a_slab_atom_Å": 0.73, "wavenumbers_cm-1": "347i 152 184 236 274 290 359 450 509 621 676 715 823 860 964 1006 1046 1209 1256 1447 1454 3014 3029 3050", "structure_Å": "C1 0.00 0.00 1.64; C2 -0.25 1.30 1.42; C3 1.83 1.82 2.40; H4 2.27 2.67 2.94; C5 2.00 0.54 2.82; H6 2.73 0.28 3.60; C7 1.21 -0.53 2.22; H8 1.14 -1.49 2.76; Al(s) -1.19 -0.77 0.25; Al(s) -1.48 2.45 0.32; Al(s) 1.48 2.06 0.41; Al(s) 2.12 -1.23 0.36"}}, "doubts": ["Some of these results are doubtful; see the notes after them."], "notes_on_the_results": {"doubts": ["cyclo[CCCHCHCH]* moves an atom of the slab by 0.79 Å, so it doesn't simply lie on the face as that was cut."]}, "run_times": ["a search for a fragment's poses with the learned potential PET-MAD (96 atoms): 687 s on 16 vCPUs (AMD EPYC).", "a search for a step's saddles with the learned potential PET-MAD (96 atoms): 824 s on 16 vCPUs (AMD EPYC).", "rev-vdW-DF2 search for a saddle and its ends in our DFT code, with the learned potential PET-MAD choosing the steps (96 atoms): 576 s on 16 vCPUs (AMD EPYC).", "rev-vdW-DF2 relaxation of a slab in our DFT code (88 atoms): 45 s on 16 vCPUs (AMD EPYC).", "rev-vdW-DF2 single point on a slab in our DFT code, with a search for lower electronic states, 3 runs (88 to 96 atoms): 29 to 250 s each on 16 vCPUs (AMD EPYC).", "r²SCAN+rVV10 single point on a slab in our DFT code, with a search for lower electronic states, 2 runs (88 to 96 atoms): 112 to 154 s each on 16 vCPUs (AMD EPYC).", "optB88-vdW single point on a slab in our DFT code, with a search for lower electronic states, 2 runs (88 to 96 atoms): 32 to 356 s each on 16 vCPUs (AMD EPYC, Intel Xeon).", "RPBE single point on a slab in our DFT code, with a search for lower electronic states, 2 runs (88 to 96 atoms): 30 to 34 s each on 16 vCPUs (AMD EPYC).", "searches for saddles and their ends with a learned potential, and not DFT (96 atoms): 22 s on one shared H100.", "rev-vdW-DF2 force constants of an adsorbate by finite differences in our DFT code, 2 runs (96 atoms): 561 to 856 s each on 16 vCPUs (AMD EPYC, Intel Xeon)."]}